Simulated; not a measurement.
{"formula": "Ag2CdSnTe3S", "space_group": "Cm", "property": "Pockels effect", "method": {"name": "r²SCAN perturbation theory for χ⁽²⁾, the Raman tensors and the Born charges, and r²SCAN+rVV10 finite displacements for the vibrations at Γ, in a clamped cell at 0 K and at low optical frequency", "program": "The DFT code, with our own scripts for combining those by Veithen, Gonze and Ghosez's formula", "known_error": "The error of these figures isn't known, since our tests against measurement counted no such run."}, "notes": ["If spin–orbit coupling, which this response leaves out, makes the real gap narrower than r²SCAN's is without it, the electrons' response is probably larger, and if it closes or inverts the gap these values don't hold.", "Where a cation has a lone pair, as Pb, Bi and Sn can, r²SCAN can greatly overstate the polar distortion, as it did in PbTiO₃ and Sn₂P₂S₆.", "The remaining notes are on the crystal's structure and ground state.", "The ground state's two gaps alone don't show whether spin–orbit coupling has inverted the bands.", "r²SCAN+rVV10 puts Cu's and Ag's filled d levels too high, so such a compound's gap is typically 0.6 to 1.1 eV too narrow, and can close."], "caution": "Some of these results are doubtful; see the notes after them.", "values": {"largest_r_pm_per_V": null, "largest_n3r_pm_per_V": null, "largest_n3r_over_the_permittivity_along_the_field_pm_per_V": null}, "structure": {"cell": {"a": 8.717, "b": 8.92, "c": 7.634, "beta": 124.19}, "sites": [["Ag", "4b", 0, 0.2223, 0], ["Cd", "2a", 0.4851, 0, 0.4593], ["Sn", "2a", 0.0106, 0, 0.4704], ["Te", "2a", 0.6248, 0, 0.2001], ["Te", "4b", 0.1201, 0.2478, 0.7316], ["S", "2a", 0.1262, 0, 0.2415]], "relaxed_in": "r²SCAN+rVV10", "starting_structure": "a calculated one from the Open Quantum Materials Database"}, "ground_state": {"method": "r²SCAN+rVV10", "program": "dft", "energy_above_hull_meV_per_atom": 53, "magnetic_order": "none"}, "notes_on_the_results": {"notes": ["This run failed a check, so its figures are only in these notes, as calculated, and aren't given as values. In r²SCAN+rVV10 the gap is only 0.24 eV, under our limit of 0.3 eV, below which a response of third order may be far off. In r²SCAN+rVV10 the least direct gap is only 0.26 eV, under our limit of 0.7 eV, below which a response of third order depends strongly on the gap, and may not be converged. In r²SCAN+rVV10 the least direct gap is only 0.26 eV, under our limit of 0.3 eV, below which the response to a field may not be converged.", "The electrons' response keeps r²SCAN's own gap, which is about 0.3 eV on its k-mesh, though a mesh can miss the band edges. The cell is clamped, as above its acoustic resonances, so the part that a piezoelectric strain adds is left out.", "r in pm/V, with its electrons' and its ions' parts in brackets, and x along a, y along b and z normal to both: r₁₁ = +23.9 (+28.5, −4.55), r₅₃ = +18.6 (+18.8, −0.18), r₃₁ = +17.7 (+17.5, +0.18), r₁₃ = +14.4 (+9.49, +4.90), r₄₂ = −10.1 (−7.93, −2.21), r₅₁ = +9.57 (+8.67, +0.90), and the other independent entries are smaller.", "The largest coefficient for any polarisation of the light and direction of the field is 42.4 pm/V, for light polarised at θ = 53° from z and φ = 0° from x, and a field at θ = 47° from z and φ = 0° from x. The clamped permittivity along that field is 13.2.", "Of that coefficient, taken as positive, the electrons give +41.9 pm/V and the ions +0.50. The ions' largest parts come from the vibrations at 129 cm⁻¹ (+0.71 pm/V, with its kinetic energy 48% on Te, 40% on Ag and 10% on Sn), 118 cm⁻¹ (−0.54 pm/V, with 36% on Ag, 30% on Cd and 30% on Te) and 94 cm⁻¹ (−0.33 pm/V, with 67% on Ag and 20% on Te).", "The electrons' refractive index n at low frequency is 3.160 for light polarised at θ = 73° from z and φ = 180° from x; 3.215 along b; 3.290 at θ = 17° from z and φ = 0° from x (x lies along a, and z is normal to a and b). A field E changes the refractive index n by −n³rE/2.", "The product n³r reaches 1450 pm/V, for about the same light and field as r.", "The ratio of n³r to the clamped permittivity along the field reaches 110 pm/V, for about the same light and field as r."]}, "run_times": {"this_property": ["r²SCAN DFPT Raman tensors and χ⁽²⁾ with their ground state (8 atoms, 48 k-points, 567-point k-mesh for the density and further k-points of its own for the field's response): 60 min on 16 vCPUs (AMD EPYC).", "r²SCAN+rVV10 finite-difference Γ-point phonons with their ground state (8 atoms, 144 k-points): 3.2 min on 16 vCPUs (AMD EPYC).", "r²SCAN DFPT permittivity and Born charges with their ground state (8 atoms, 144 k-points, 1,210-point k-mesh for the density and further k-points of its own for the field's response): 2.9 min on 16 vCPUs (AMD EPYC).", "Together these used 18 vCPU-hours."]}}